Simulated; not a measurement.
{"series": "CH3OH* + Cl* → CH3O* + HCl* on Rh(211)", "what_changes": "the layer that covers the face", "about": "These values are gathered from the members' own records, and the series may have further members that aren't given here. A pair of members is compared in the methods that have both. The methods disagree on it if two put it in opposite orders, each by more than any stated margin, and it's otherwise too close to tell if one is within that margin. Signs are counted likewise. A percentage is null where the mean size is within the margin. Agreement between methods doesn't show that they're right.", "quantities": [{"quantity": "the top above the reactants, in eV", "methods_and_checks": ["Plane-wave PAW DFT. rev-vdW-DF2 made the structures and vibrations, from starts that learned potentials proposed, and r²SCAN+rVV10, optB88-vdW and RPBE are single points on those structures. optB88-vdW is close kin to rev-vdW-DF2, so their agreement shows little. RPBE has no dispersion, so it binds large fragments too weakly, to the slab and to each other. A star marks what is adsorbed. Energies are electronic, with no zero-point energy unless they say so. PET-MAD ran with D3 dispersion. A covered cell keeps its whole layer, and no barrier to getting through that is counted. Against 15 barriers of small molecules on Ru, Rh, Ir and NiAl, derived from measurements (three are those of functionals that match molecular beams, one of them RPBE), the mean absolute error was 0.41 eV (46% of the mean size) in rev-vdW-DF2, 0.50 (55%) in r²SCAN+rVV10, 0.35 (39%) in optB88-vdW and 0.16 (18%) in RPBE. On average rev-vdW-DF2 put the 7 from the gas 0.56 eV (77%) too low, the 5 splittings on the surface 0.29 eV (31%) too low and the 3 recombinations 0.28 eV (22%) too high. In rev-vdW-DF2, 29 differences between them of over 0.2 eV (0.87 on average) were 58% off, and 86% had the right sign. So rev-vdW-DF2 missed our pass mark (0.2 eV and 25%, with differences under 50% off and 85% right in sign). RPBE met it. Trends between faces are barely tested. No measured case had a halogen, a precursor or a large ligand, or was on Mo or a silicide. That check is of clean faces. Among spectators only two values were checked, water's binding among O on Ru and CO's barrier to burning among O on Rh (with 0.44 of a layer, against the measured 0.5), and the mean absolute error was 0.18 eV (20% of the mean size) in rev-vdW-DF2, 0.33 (37%) in r²SCAN+rVV10, 0.18 (21%) in optB88-vdW and 0.27 (30%) in RPBE. These are too few for a pass."], "members": [{"member": "none", "note": "On the lowest proposed path DFT couldn't converge this step's saddle, so the barrier is only an estimate, which may be too high or too low.", "rev-vdW-DF2": 1.3, "r²SCAN+rVV10": 1.39, "optB88-vdW": 1.29, "RPBE": 1.28}, {"member": "Cl*, 6 in the cell, or 5.6 a nm²", "rev-vdW-DF2": 1.05, "r²SCAN+rVV10": 1.18, "optB88-vdW": 0.99, "RPBE": 1.0}], "agreement": {"margin": 0.05, "all methods but RPBE": {"on_each_member's_sign": {"agree": 2, "disagree": 0}, "on_each_pair's_order": {"agree": 1, "disagree": 0}}, "all methods": {"on_each_member's_sign": {"agree": 2, "disagree": 0}, "on_each_pair's_order": {"agree": 1, "disagree": 0}}, "r²SCAN+rVV10 against rev-vdW-DF2": {"on_each_member's_sign": {"agree": 2, "disagree": 0}, "on_each_pair's_order": {"agree": 1, "disagree": 0}, "mean_difference": 0.11, "mean_absolute_difference_as_percent_of_the_mean_size": 9.4, "mean_absolute_difference_in_changes_between_members_as_percent_of_their_mean_size": 16.0}, "optB88-vdW against rev-vdW-DF2": {"on_each_member's_sign": {"agree": 2, "disagree": 0}, "on_each_pair's_order": {"agree": 1, "disagree": 0}, "mean_difference": -0.035, "mean_absolute_difference_as_percent_of_the_mean_size": 3.0, "mean_absolute_difference_in_changes_between_members_as_percent_of_their_mean_size": 20.0}, "RPBE against rev-vdW-DF2": {"on_each_member's_sign": {"agree": 2, "disagree": 0}, "on_each_pair's_order": {"agree": 1, "disagree": 0}, "mean_difference": -0.035, "mean_absolute_difference_as_percent_of_the_mean_size": 3.0, "mean_absolute_difference_in_changes_between_members_as_percent_of_their_mean_size": 12.0}}}]}